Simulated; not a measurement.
{"formula": "Tl3Cu2MnBr9", "space_group": "P-3m1", "property": "relaxed structure and formation energy", "method": {"name": "r²SCAN+U+rVV10 (U = 1.7 eV on Mn)", "program": "our DFT code", "known_error": "On oxides and halides with a U in our tests, it missed measured formation enthalpies by 0.03 eV per atom and volumes by 2% on average. Its competing phases and elements may have used any of our builds. Put on one zero, their energies agreed within 0.13 meV per atom in nine of ten, but about one magnetic run in fifty ended in another state."}, "notes": ["A learned potential took the relaxation's first steps, and DFT finished it. No distortion of lower symmetry was looked for, except any that an order of spins or orbitals brings, so the crystal may be unstable against one.", "The values with spin–orbit coupling rest on a further run, with no atom moved and the spins started along c. All the others leave it out. In our tests on six compounds, our DFT code and VASP differed by 0.01 eV per atom on average in the coupling's effect on the formation energy.", "The hull is built from a list of measured and predicted phases of these elements, in the same method. Most of those were relaxed by a learned potential and then loosely by DFT, which in a few left the potential's cell as it was.", "The energies of the metals with a U, and of O₂, F₂ and Cl₂, each have a shift that is fitted to measured formation enthalpies.", "The states at the Fermi level are averaged over about 0.1 eV.", "A label such as Tl1 counts that element's sites, in the structure's order.", "The formation energy is relative to hcp Tl, fcc Cu, Mn's fitted energy and solid Br₂.", "Our list of phases has no other structure of this formula, so none was compared.", "r²SCAN binds monovalent Cu in halides too weakly against divalent Cu and the metal, by 0.3 to 0.5 eV for each Cu atom in our tests against measurement. So it makes the real CuCl, CuBr and CuI unstable, and halides with less Cu too stable.", "r²SCAN+U+rVV10 can choose the wrong magnetic order, or give one to a crystal that really has none."], "caution": "Some of these results are doubtful; see the notes after them.", "values": {"formation_energy_eV_per_atom": -0.771, "energy_above_hull_meV_per_atom": 39, "band_gap_eV": 0.0, "states_at_fermi_level_per_eV_per_atom": 0.17, "unenhanced_sommerfeld_coefficient_mJ_per_K2_per_mol_of_atoms": 0.41, "density_g_per_cm3": 6.24, "volume_Å3_per_atom": 26.87, "magnetic_order": "antiferromagnetic", "kind_of_order_is_decided_in_this_method": true, "net_moment_μB_per_formula_unit": 0.0, "formation_energy_with_spin_orbit_eV_per_atom": -0.731, "band_gap_with_spin_orbit_eV": 0.0, "states_at_fermi_level_with_spin_orbit_per_eV_per_atom": 0.18, "dimensions_of_bonding": 3, "is_polar": false, "nearest_neighbours_Å": {"Cu–Br": 2.53, "Mn–Br": 2.59, "Tl–Br": 3.57}, "neighbours": {"Tl1": "12 Br at 3.62 Å [TlBr₁₂ cuboctahedron]", "Tl2": "12 Br (3 at 3.57, 6 at 3.62 and 3 at 3.69 Å) [TlBr₁₂ cuboctahedron]", "Cu": "6 Br (3 at 2.53 and 3 at 2.56 Å) [CuBr₆ octahedron]", "Mn": "6 Br at 2.59 Å [MnBr₆ octahedron]", "Br1": "2 Cu at 2.53 Å (180° apart) and 4 Tl (2 at 3.57 and 2 at 3.62 Å)", "Br2": "1 Cu at 2.56 Å, 1 Mn at 2.59 Å (Cu–Br–Mn 179°) and 4 Tl (3 at 3.62 and 1 at 3.69 Å)"}, "lowest_mixture_of_other_formulas": [{"formula": "TlCuBr3", "space_group": "P2_1/c", "share_of_atoms": 0.667, "formation_energy_eV_per_atom": -0.636, "structure_is_by_analogy": true}, {"formula": "TlMnBr3", "space_group": "Pnma", "share_of_atoms": 0.333, "formation_energy_eV_per_atom": -1.159, "structure_is_by_analogy": true}], "energy_above_that_mixture_meV_per_atom": 39}, "structure": {"cell": {"a": 7.238, "c": 8.886}, "sites": [["Tl", "1a", 0, 0, 0], ["Tl", "2d", "1/3", "2/3", 0.3255], ["Cu", "2d", "1/3", "2/3", 0.8393], ["Mn", "1b", 0, 0, 0.5], ["Br", "3e", 0.5, 0, 0], ["Br", "6i", 0.1685, 0.8315, 0.6694]], "relaxed_in": "r²SCAN+U+rVV10 (U = 1.7 eV on Mn)", "before_relaxation": {"source": "a calculated one from the Alexandria database", "space_group": "P-3m1", "cell": {"a": 7.349, "c": 9.003}, "sites": [["Tl", "1a", 0, 0, 0], ["Tl", "2d", "1/3", "2/3", 0.3161], ["Cu", "2d", "1/3", "2/3", 0.8395], ["Mn", "1b", 0, 0, 0.5], ["Br", "3e", 0.5, 0, 0], ["Br", "6i", 0.1653, 0.8347, 0.6647]]}}, "notes_on_the_results": {"notes": ["Through its 12 Br, Tl1 shares faces with 6 Tl, 6 Cu and 2 Mn, and corners with 12 Tl. Through its 12 Br, Tl2 shares faces with 6 Tl, 5 Cu and 3 Mn, and corners with 12 Tl. Through its 6 Br, Cu shares faces with 8 Tl, and corners with 3 Cu (Cu–Br–Cu 180°) and 3 Mn. Through its 6 Br, Mn shares faces with 8 Tl, and corners with 6 Cu.", "In its magnetic order, a distortion shifts atoms by up to 0.04 Å, which is averaged out in the structure that is given.", "Occupations of the d shells' natural orbitals, out of 1 for each spin, with U = 1.7 eV on Mn: Mn, majority 1.00 × 3, 0.94 × 2 and minority 0.13 × 2, 0.04 × 3.", "The electrons with a U may settle in several states, and this is the lowest that a search found in this cell.", "Its Fermi level lies about 0.9 eV below a gap of about 1.5 eV, with 8 holes between them for every 60 atoms.", "The crystal comes out as a metal with its U, which suits insulators: a U favours moments, and an order of charges or orbitals that would open a gap can be missed."]}, "run_times": {"relaxation_and_ground_state": ["The learned potential PET-OMat, first guess at the structure, which DFT may not use (15 atoms): 9 s on 4 vCPUs (AMD EPYC).", "Our DFT code, r²SCAN+U+rVV10 single point (15 atoms, 36 k-points, spin-polarised): 93 s on 4 vCPUs (Intel Xeon).", "Our DFT code, r²SCAN+U+rVV10 search for the lowest filling of the orbitals (15 atoms, 9 k-points, spin-polarised, light settings): 33 s on 4 vCPUs (Intel Xeon).", "Our DFT code, r²SCAN+U+rVV10 search for the lowest filling of the orbitals (60 atoms, 4 k-points, spin-polarised, light settings): 46 s on 16 vCPUs (Intel Xeon).", "Our DFT code, r²SCAN+U+rVV10 single point, 2 runs (15 atoms, 36 k-points, spin-polarised): 11 s (light settings) and 18 s on 4 vCPUs (Intel Xeon).", "Our DFT code, r²SCAN+U+rVV10 single point, 16 runs (spin-polarised, light settings): from 11 s (15 atoms, 4×4×4 k-mesh) to 51 s (60 atoms, 16 k-points) on 16 vCPUs, summing to 6.4 min.", "Our DFT code, r²SCAN+U+rVV10 relaxation, 7 runs (spin-polarised): from 26 s (15 atoms, 5×5×5 k-mesh, 5 steps) to 4.5 min (60 atoms, 36 k-points, 5 steps) on 16 vCPUs, summing to 9.4 min.", "Our DFT code, r²SCAN+U+rVV10 single point with band energies (60 atoms, 96 k-points, bands at 30 k-points, spin-polarised): 3.1 min on 16 vCPUs (Intel Xeon).", "Our DFT code, r²SCAN+U+rVV10 single point with density of states (60 atoms, 16 k-points, 128-point k-mesh for the density of states, spin-polarised): 86 s on 16 vCPUs (Intel Xeon).", "Our DFT code, r²SCAN+U+rVV10+SOC single point with density of states (60 atoms, 16 k-points, 128-point k-mesh for the density of states): 2.7 min on 16 vCPUs (AMD EPYC).", "Together these used 6.5 vCPU-hours."]}}